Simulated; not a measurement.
{"formula": "CsAg3ZrTe4", "space_group": "P2_1/m", "property": "Bader charges", "method": {"name": "r²SCAN+rVV10, with Bader's analysis of the density", "program": "our DFT code", "known_error": "In our tests on over 100 crystals, our DFT code's and VASP's mean charges of an element differed by 0.01 e in the median, and by about 0.3 e at most, in perchlorates, where our DFT code's match a calculation with all the electrons."}, "notes": ["Sites are numbered by element in the order of the structure's list, and are given only where an element's atoms differ by 0.05 e or more.", "A Bader charge is not an oxidation state: in a salt it's usually smaller, and in an alloy it also counts how the atoms share the space.", "Our own script averages the atoms' charges, and gives any maximum of the density on a bond between two like atoms of a non-metal or metalloid to those atoms.", "The values leave out spin–orbit coupling.", "The remaining notes are on the crystal's structure and ground state.", "r²SCAN+rVV10 puts Cu's and Ag's filled d levels too high, so such a compound's gap is typically 0.6 to 1.1 eV too narrow, and can close."], "values": {"mean_charges_e": {"Cs": 0.82, "Ag": 0.08, "Zr": 1.68, "Te": -0.69}, "charges_of_unlike_sites_e": {"Ag1": 0.04, "Ag2": 0.1, "Te1": -0.88, "Te2": -0.6, "Te3": -0.63}, "mean_basin_volumes_Å3": {"Cs": 41.9, "Ag": 21.9, "Zr": 16.8, "Te": 43.4}}, "structure": {"cell": {"a": 6.612, "b": 8.537, "c": 11.039, "beta": 107.06}, "sites": [["Cs", "2e", 0.1821, 0.25, 0.3853], ["Ag", "2e", 0.1432, 0.25, 0.7956], ["Ag", "4f", 0.2889, 0.0226, -0.0006], ["Zr", "2e", 0.6409, 0.25, 0.7871], ["Te", "2e", 0.7873, 0.25, 0.5836], ["Te", "2e", 0.9721, 0.25, 0.0151], ["Te", "4f", 0.3914, 0.5155, 0.7655]], "relaxed_in": "r²SCAN+rVV10", "starting_structure": "a calculated one from the Open Quantum Materials Database"}, "ground_state": {"method": "r²SCAN+rVV10", "program": "our DFT code", "energy_above_hull_meV_per_atom": 16, "magnetic_order": "none"}, "run_times": {"this_property": ["Our DFT code, r²SCAN+rVV10 single point with Bader charges (18 atoms, 72 k-points): 55 s on 16 vCPUs (Intel Xeon)."]}}